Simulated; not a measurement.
{"formula": "Ag2HgSiSe2S2", "space_group": "Fmm2", "property": "lattice thermal conductivity", "of": {"temperature_K": 600}, "method": {"name": "the phonons' Boltzmann equation with three-phonon, four-phonon and isotope scattering, and wave-like tunnelling between branches, on forces from r²SCAN", "program": "The DFT code, phono3py 4.13 and FourPhonon 1.3, with our own scripts for the force constants", "known_error": "In our tests near 300 K, some in PBEsol, crystals that were too anharmonic for this method or had imaginary modes came out at 0.3 to 4 times the measured value."}, "notes": ["Se and S are ordered here on sites with like surroundings, over which a real sample may mix them at random. The conductivity is the ordered model's. Scattering by disorder is left out, so the disordered alloy's may be several times lower, above all where it mixes unlike masses.", "Wavevectors q are in the reciprocal axes of the conventional cell.", "The values leave out spin–orbit coupling.", "The remaining notes are on the crystal's structure and ground state.", "r²SCAN puts Cu's and Ag's filled d levels too high, so such a compound's gap is typically 0.6 to 1.1 eV too narrow, and can close."], "caution": "Some of these results are doubtful; see the notes after them.", "structure": {"cell": {"a": 8.013, "b": 8.198, "c": 11.757}, "sites": [["Ag", "8b", 0.25, 0.25, 0], ["Hg", "4a", 0, 0, 0.2456], ["Si", "4a", 0, 0, 0.7285], ["Se", "8c", 0, 0.2166, 0.8525], ["S", "8d", 0.2166, 0, 0.6229]], "relaxed_in": "r²SCAN", "starting_structure": "a calculated one from the Open Quantum Materials Database"}, "values": {"conductivity_W_per_m_K": null}, "ground_state": {"method": "r²SCAN", "program": "dft", "energy_above_hull_meV_per_atom": 41, "magnetic_order": "none"}, "notes_on_the_results": {"notes": ["The conductivity isn't settled, since in displacements as large as thermal motion's at 600 K the cubic forces are 32.0% of the harmonic ones, and we trust force constants of the lattice at rest only up to 30%. The fitted force constants give no imaginary phonon.", "Its phonons' widths are on average 30.9% of their frequencies, counting none as over 100%, where we trust this perturbation theory only up to 8%. Without four-phonon scattering, whose calculated rates are unsure once they are so high, the mean width would be 15.1%. The solution itself came to 0.31 W/(m K), as a mean over directions. That and the figures below may be far off, and count as no values. In our tests, crystals that were too anharmonic mostly came out at 0.4 to 0.9 times their measured conductivities, but CuI at 4 times. The force constants were fitted to the forces in 178 randomly displaced supercells, with Born charges found by perturbation theory with r²SCAN.", "By direction, the solution came to 0.30 W/(m K) along a, 0.33 along b and 0.29 along c.", "The heat capacity is 1.68 MJ/(m³ K). In displacements as large as classical thermal motion's, the cubic forces are 32% of the harmonic ones. The strongest bonds set that figure, which says little of a loosely held atom. Over all the modes, most of which carry little heat, the phonons' widths are on average 30.9% of their frequencies, and would be 15.1% without four-phonon scattering. Four-phonon collisions make 57% of the scattering of those that carry the heat.", "Half of the heat is carried by phonons below 35 cm⁻¹, and nine tenths below 243, in a spectrum that reaches 510 and whose widest gap runs from 391 to 461. Half is carried by free paths of over 0.46 nm, in modes that hold 3.0% of the heat capacity. Half is carried by phonons that are faster than 1.1 km/s, and half by those that live longer than 0.47 ps. These medians follow whichever modes still carry the heat, so more scattering can raise them.", "By frequency, in steps of 50 cm⁻¹ from zero, the shares of the heat are 59, 18, 4, 5, 4, 1, 0 and 4%, with 3% above 400. By branch, counted from the lowest at each wavevector, the first 6 carry 13, 7, 11, 14, 9 and 8%, and the other 18 together 38%.", "These are the 8 modes with the largest shares of the heat on this mesh of 1,260 wavevectors, each with its number of equivalent wavevectors, its frequency, speed and lifetime, and their joint share: branch 4 at q = (0, 0, 1/5), ×2, 19 cm⁻¹, 3.1 km/s, 4.8 ps, 5.0%; branch 1 at q = (1/9, 0, 0), ×2, 6 cm⁻¹, 1.2 km/s, 22 ps, 2.8%; branch 4 at q = (0, 1/7, 0), ×2, 23 cm⁻¹, 3.7 km/s, 1.6 ps, 2.4%; branch 4 at q = (1/9, 1/7, 0), ×4, 26 cm⁻¹, 3.3 km/s, 1.1 ps, 2.1%; branch 5 at q = (1/9, 0, 1/5), ×4, 26 cm⁻¹, 3.0 km/s, 1.4 ps, 2.1%; branch 1 at q = (1/9, 0, 1/5), ×4, 10 cm⁻¹, 1.4 km/s, 3.5 ps, 1.2%; branch 1 at q = (2/9, 0, 0), ×2, 12 cm⁻¹, 1.2 km/s, 12 ps, 1.2%; branch 3 at q = (1/9, 1/7, 1/5), ×8, 18 cm⁻¹, 1.6 km/s, 1.4 ps, 1.2%. The modes nearest Γ also stand for the longer waves that the mesh misses, so their shares, and those of the lowest frequencies, depend on the mesh. The four-phonon rates are sampled at random, so the lifetime and share of a mode that is scattered mostly that way can be far off.", "It would be 48% higher without four-phonon scattering, the same with one isotope of each element, and the same by relaxation times, which treat every collision as resisting the flow. Tunnelling between modes gives 80% of it, or 0.24 W/(m K), which is left out of the shares of the heat above. In grains of 100 nm, whose walls scatter every phonon, it is 0.30 W/(m K), or 97% as much. That includes 0.24 W/(m K) of tunnelling, which was calculated again with the walls' scattering added to the modes' widths. Of the heat in those grains, tunnelling aside, half is carried below 36 cm⁻¹ and nine tenths below 244, and the lowest three branches carry 30%. With tunnelling, the conductivity within such a grain is 0.30 W/(m K) along a, 0.32 along b and 0.29 along c. Tunnelling isn't calculated again for the mean values without four-phonon scattering and with one isotope of each element, but is held at 0.24 W/(m K).", "By the fitted force constants, the lowest optical mode at Γ is 12 cm⁻¹, moving the atoms mostly along a, with 56% of its kinetic energy on Hg and 31% on Ag; and the lowest mode of the waves that double the cell, at the zone-boundary point q = (0, 0, 1), is 14 cm⁻¹, moving the atoms mostly along a, with 75% of its kinetic energy on Hg and 16% on Ag. Under 40 cm⁻¹ the fit can be off by tens of cm⁻¹, and can hide a weak instability. A mode can be low because its atoms are heavy, so these shares needn't show which atom is held most loosely.", "At 600 K its phonons are strongly damped. Heat then also shifts their frequencies, which is left out, and can change the value by a third or more.", "In its harmonic spectrum, by frozen waves, a mode at Γ or on the zone's boundary is too soft, beside the calculation's noise, to be sure of its frequency or that it's real."]}, "run_times": {"this_property": ["Drawing of randomly displaced supercells: 2 s on 4 vCPUs (Intel Xeon).", "r²SCAN single point, 182 runs: from 14 s (24 atoms, 32 k-points) to 72 s (32 atoms, 40 k-points) on 16 vCPUs, summing to 88 min.", "r²SCAN DFPT permittivity and Born charges with their ground state (8 atoms, 200 k-points, further k-points of its own for the field's response): 72 s on 16 vCPUs (AMD EPYC).", "phono3py and FourPhonon, phonon Boltzmann transport with three-phonon scattering and randomly sampled four-phonon processes, after a fit of force constants to given forces (8 atoms, 1,260 three-phonon q-points): 4.0 min on 16 vCPUs (AMD EPYC).", "Together these used 25 vCPU-hours."]}}